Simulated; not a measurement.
{"formula": "Mo2SbO8", "space_group": "C2/m", "property": "band gap", "method": {"name": "HSE06, without phonons or spin–orbit coupling", "program": "dft", "known_error": "We have no test on such magnets, and in our tests on 44 magnetic insulators of 3d metals HSE06 missed the measured gap by 0.7 eV on average."}, "notes": ["Whether the gap is direct is judged in the zone of the magnetic cell, which is twice as large as the crystal's primitive cell and folds its bands.", "Spin–orbit coupling, which is left out, may change this gap.", "An atomic sphere holds only a third to three quarters of a 4d or 5d ion's spin.", "The remaining notes are on the crystal's structure and ground state.", "r²SCAN+U+rVV10 can choose the wrong magnetic order, or give one to a crystal that really has none."], "caution": "Some of these results are doubtful; see the notes after them.", "structure": {"cell": {"a": 9.088, "b": 6.129, "c": 4.957, "beta": 92.28}, "sites": [["Mo", "4i", 0.3619, 0, 0.3214], ["Sb", "2a", 0, 0, 0], ["O", "4i", 0.1599, 0, 0.28], ["O", "4i", 0.3954, 0, 0.6757], ["O", "8j", 0.1101, 0.2225, 0.8039]], "relaxed_in": "r²SCAN+U+rVV10 (U = 2.7 eV on Mo)", "starting_structure": "a calculated one from the Alexandria database"}, "values": {"band_gap_eV": 0.7, "gap_type": "indirect", "least_direct_gap_eV": 0.89, "band_gap_with_spin_orbit_eV": null, "sizes_of_the_largest_moments_within_atomic_spheres_μB": {"Mo": 0.2}}, "ground_state": {"method": "r²SCAN+U+rVV10", "program": "dft", "energy_above_hull_meV_per_atom": null, "band_gap_eV": 0.37, "band_gap_with_spin_orbit_eV": 0.37, "magnetic_order": "antiferromagnetic", "kind_of_order_is_decided_in_this_method": false}, "notes_on_the_results": {"notes": ["HSE06 can hold up moments and open a false gap in a compound of a 4d or 5d metal that is really a metal, as many ruthenates and molybdates are.", "HSE06 with spin–orbit coupling isn't set up here for magnets. The change that the coupling makes in r²SCAN+U+rVV10 would leave a gap of 0.70 eV, but what it does to this partly filled shell there needn't hold in HSE06.", "The remaining notes are on the crystal's structure and ground state.", "The crystal's relaxation began in space group P-3m1 with 11 atoms in the primitive cell, and didn't keep that symmetry.", "Each spin is spread over several atoms or lies between them. The spin density's absolute value adds up to 1.18 μB per formula unit, and the moments within atomic spheres, without their signs, to 0.54. The state that counts as parallel spins has a net moment of 0.80 μB per formula unit.", "Against the structure on which the magnetic orders were first compared, the lowest one's relaxation strains the crystal by up to 15.6% and shifts atoms by up to 0.77 Å."]}, "run_times": {"this_property": ["HSE06 single point with band energies (22 atoms, 30 k-points, bands at 8 k-points, spin-polarised): 2.2 min on 16 vCPUs (Intel Xeon).", "PBEsol+U single point (22 atoms, 12 k-points, spin-polarised): 7 s on 16 vCPUs (Intel Xeon).", "HSE06 single point (22 atoms, 30 k-points, spin-polarised): 3.5 min on 16 vCPUs (Intel Xeon).", "Together these used 92 vCPU-minutes."]}}